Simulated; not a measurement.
{"formula": "Mg(OH)2", "space_group": "P-3m1", "property": "the optical frequencies, with the atoms that move in each", "method": {"name": "lattice dynamics at Γ, starting from the crystal as relaxed in r²SCANh", "program": "our DFT code", "run_in": "r²SCANh", "as_run": ["Our DFT code calculated the vibrations at Γ by perturbation theory in r²SCANh, for the relaxed crystal."], "in_general": "The harmonic frequencies at the zone centre of the primitive cell are calculated in the ground state's own method and magnetic order, for a metal or an insulator. They leave out the longitudinal shift, anharmonicity and the rest of the zone, so they can't show that a crystal is stable. Against 15 or more crystals' measurements, r²SCAN's and HSE06's highest frequency was typically 2 or 3% off, more if soft. Our DFT code gives the force constants, or VASP the forces on displaced atoms, from which our own scripts take them. The scripts impose the crystal's symmetry and the acoustic sum rule, and find the modes."}, "notes": ["Our DFT code calculated the vibrations at Γ by perturbation theory in r²SCANh, for the relaxed crystal."], "values": {"lowest_optical_vibration_at_Γ_in_cm⁻¹": 289, "highest_vibration_at_Γ_without_the_longitudinal_shift_in_cm⁻¹": 3889}, "structure": {"cell": {"a": 3.135, "c": 4.676}, "sites": [["Mg", "1a", 0, 0, 0], ["O", "2d", "1/3", "2/3", 0.2215], ["H", "2d", "1/3", "2/3", 0.4261]], "relaxed_in": "r²SCANh", "starting_structure": "a measured one from the Crystallography Open Database"}, "notes_on_the_results": {"notes": ["Optical vibrations at Γ in cm⁻¹, each with the element that has the largest share of its kinetic energy: 289 (×2, 99% O), 378 (×2, 58% Mg), 422 (×2, 92% H), 464 (94% O), 494 (58% Mg), 840 (×2, 99% H), 3849 (94% H), 3889 (94% H). In a polar crystal these are the transverse frequencies.", "Each element's frequency in cm⁻¹, if one of its atoms moved in every primitive cell, all in step, with the other atoms held, as a root mean square over sites and directions: Mg 322, O 624 and H 2235. That leaves out the forces between an atom and its own copies, the nearest 3.1 Å away, so an atom that moved alone could be far faster. The root mean square of all the frequencies at Γ, with the three acoustic ones as zero, is 1475 cm⁻¹."]}, "run_times": {"this_calculation": ["Our DFT code, r²SCANh DFPT Γ-point phonons with their ground state (5 atoms, 288 k-points): 44 s on 16 vCPUs (Intel Xeon)."]}}